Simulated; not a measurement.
{"formula": "Er2Nb3Ge4", "space_group": "Pnma", "property": "orbital make-up of the electronic states", "method": {"name": "r²SCAN, with Löwdin's projections of the states", "program": "our DFT code", "known_error": "In our tests on 61 crystals, our DFT code and VASP agreed within 0.05 eV on a centre and 1 point on a share nine times in ten, but another choice of orbitals often changes a share by 10 to 60% of itself, and typically moves a centre by 0.1 eV, or by 0.3 for an early metal's d and 0.7 for a metal's p."}, "notes": ["Our DFT code projects the states on free atoms' orbitals, made orthogonal by Löwdin's method, and our own script averages over energy, so counts and shares are approximate.", "A shell's centre is the mean energy of the middle 80% of its filled states, over all its element's atoms, and its marks are the means around their 10% and 90% points. Its count includes its share of the bonds, so a formally empty shell has one too.", "Energies are from the Fermi level, and states are counted down to −17 eV. A shell may have gaps between its marks, so its centre is a mean and needn't be a level. Weight in a distant band can pull a mark far out, and the centre too.", "Densities of states are of both spins, and are converged to about 5%, except beside narrow peaks and in dips. Those at the Fermi level are averaged over about 0.1 eV, so beside a steep edge they take in its tail.", "The rest of the states lies in shells that aren't named, such as most elements' outer s, or in no orbital, as between the atoms. Most metals' empty p shells aren't projected on, so their neighbours' counts and shares take in part of that weight.", "The d shell of Er is wide enough to take in part of the neighbours' states, so its weight in the filled states and at the Fermi level can be too high.", "The remaining notes are on the crystal's structure and ground state.", "Er is calculated as trivalent, with its 4f electrons held in the core, so their moment and levels are left out. Its PAW file is pslibrary's, regenerated with an added f projector that was set by agreement with VASP."], "values": {"filled_shells": {"Er 5d": {"electrons_per_atom": 2.3, "centre_eV": -2.5, "lower_mark_eV": -7.9, "upper_mark_eV": -0.5}, "Nb 4d": {"electrons_per_atom": 4.3, "centre_eV": -2.05, "lower_mark_eV": -5.7, "upper_mark_eV": -0.5}, "Ge 4s": {"electrons_per_atom": 1.3, "centre_eV": -9.03, "lower_mark_eV": -10.5, "upper_mark_eV": -6.2}, "Ge 4p": {"electrons_per_atom": 2.9, "centre_eV": -3.0, "lower_mark_eV": -5.5, "upper_mark_eV": -1.3}}, "states_at_the_fermi_level_per_eV_per_atom": 0.33, "mean_states_per_eV_per_atom_in_ranges_from_the_fermi_level": {"−1.5 to 0 eV": 0.66, "−0.3 to 0 eV": 0.42, "0 to 0.3 eV": 0.25, "0 to 1.5 eV": 0.38}, "shares_at_the_fermi_level_percent": {"Nb 4d": 65, "Er 5d": 17, "Ge 4p": 13, "Ge 4s": 1, "the rest": 4}, "states_at_the_fermi_level_per_eV_per_atom_of_its_element": {"Er 5d": 0.24, "Nb 4d": 0.64, "Ge 4s": 0.005, "Ge 4p": 0.097}}, "structure": {"cell": {"a": 6.953, "b": 13.471, "c": 7.136}, "sites": [["Er", "8d", 0.0037, 0.0953, 0.1749], ["Nb", "4c", 0.1655, 0.25, 0.5127], ["Nb", "8d", 0.1586, 0.6267, 0.3279], ["Ge", "4c", 0.0412, 0.25, 0.8807], ["Ge", "4c", 0.3055, 0.25, 0.1383], ["Ge", "8d", 0.1759, 0.041, 0.5379]], "relaxed_in": "r²SCAN", "starting_structure": "a calculated one from the Materials Project"}, "ground_state": {"method": "r²SCAN", "program": "our DFT code", "energy_above_hull_meV_per_atom": 0, "magnetic_order_without_4f_moments": "none"}, "notes_on_the_results": {"notes": ["Within 1.5 eV of the Fermi level the density of states, per eV and atom and averaged over about 0.1 eV, is highest (0.95) at −0.80 eV. It stays above half of that from −1.48 to −0.28 eV. Within 1.5 eV of the Fermi level it is lowest (0.22) at +0.30 eV."]}, "run_times": {"this_property": ["Our DFT code, r²SCAN single point with density of states (36 atoms, 75 k-points, 450-point k-mesh for the density of states): 7.0 min on 16 vCPUs (Intel Xeon)."]}}